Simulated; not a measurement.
{"formula": "Cs3NpSb2Te6", "space_group": "C2/m", "property": "relaxed structure and formation energy", "method": {"name": "r²SCAN+rVV10", "program": "dft", "known_error": "On compounds of Pa to Cm in our tests, with or without rVV10, it missed over 50 measured formation enthalpies by 0.07 to 0.08 eV per atom and 147 volumes by 2.2% on average. Its competing phases and elements may have used any of our builds."}, "notes": ["A learned potential took the relaxation's first steps, and DFT finished it. No distortion of lower symmetry was looked for, except any that an order of spins or orbitals brings, so the crystal may be unstable against one.", "The values with spin–orbit coupling rest on a further run, with no atom moved and the spins started along c. All the others leave it out. With Pa to Cm we haven't tested the coupling's effect on the formation energy against measurement, and it can differ much between functionals and between programs.", "In our tests the cohesive energies of Th to Cm missed by up to 1 eV per atom.", "A label such as Cs1 counts that element's sites, in the structure's order.", "The formation energy is relative to bcc Cs, α-Np, rhombohedral Sb and trigonal Te.", "Our list of phases has no other structure of this formula, so none was compared.", "A partly filled 5f shell has several states in r²SCAN, and a calculation can end in one that is up to 0.1 eV per atom above the lowest, with another gap and another ranking of the magnetic orders.", "The moments on neptunium are the spins alone, without the orbital moment, which opposes the spin and is usually as large or larger. The real moments on neptunium, and their order, may be quite different, or they may vanish.", "Neptunium has no stable isotope, so this crystal is radioactive.", "Its gap is called direct or indirect in the zone of the magnetic cell, which is twice as large as the crystal's primitive cell and folds its bands.", "With moments on an open 5f shell, the gap in r²SCAN+rVV10 was typically one to two thirds of HSE06's in our tests, both without spin–orbit coupling, which may narrow them.", "With spin–orbit coupling a gap in r²SCAN+rVV10 is usually too narrow, so it needn't be nearer the real one than the gap without.", "r²SCAN+rVV10 can choose the wrong magnetic order, or give one to a crystal that really has none."], "caution": "Some of these results are doubtful; see the notes after them.", "values": {"formation_energy_eV_per_atom": -0.89, "energy_above_hull_meV_per_atom": 21, "cohesive_energy_eV_per_atom": 3.21, "band_gap_eV": 1.37, "gap_is_direct": false, "least_direct_gap_eV": 1.4, "density_g_per_cm3": 5.73, "volume_Å3_per_atom": 39.69, "magnetic_order": "antiferromagnetic", "kind_of_order_is_decided_in_this_method": true, "net_moment_μB_per_formula_unit": 0.0, "formation_energy_with_spin_orbit_eV_per_atom": -0.865, "band_gap_with_spin_orbit_eV": 1.05, "dimensions_of_bonding": 3, "is_polar": false, "nearest_neighbours_Å": {"Sb–Te": 3.1, "Np–Te": 3.17, "Cs–Te": 3.76}, "neighbours": {"Cs1": "6 Te (2 at 3.76 and 4 at 3.80 Å)", "Cs2": "6 Te (2 at 3.77, 2 at 3.79 and 2 at 3.81 Å)", "Np": "6 Te (2 at 3.17 and 4 at 3.18 Å) [NpTe₆ octahedron, angles 86 to 94°]", "Sb": "6 Te (2 at 3.10 and 4 at 3.11 Å) [SbTe₆ octahedron, angles 86 to 93°]", "Te1": "2 Sb at 3.10 Å, 1 Np at 3.17 Å and 3 Cs (1 at 3.76 and 2 at 3.79 Å)", "Te2": "2 Sb at 3.11 Å, 1 Np at 3.18 Å and 3 Cs (1 at 3.77, 1 at 3.80 and 1 at 3.81 Å)"}, "lowest_mixture_of_other_formulas": [{"formula": "CsSbTe2", "space_group": "P2_1/c", "share_of_atoms": 0.667, "formation_energy_eV_per_atom": -0.643, "structure_is_by_analogy": true}, {"formula": "CsNpTe2", "space_group": "P6_3/mmc", "share_of_atoms": 0.333, "formation_energy_eV_per_atom": -1.447, "structure_is_from": "Alexandria"}], "energy_above_that_mixture_meV_per_atom": 21}, "structure": {"cell": {"a": 7.876, "b": 13.641, "c": 9.248, "beta": 106.51}, "sites": [["Cs", "2a", 0, 0, 0], ["Cs", "4g", 0, 0.3366, 0], ["Np", "2d", 0, 0.5, 0.5], ["Sb", "4h", 0, 0.1669, 0.5], ["Te", "4i", 0.223, 0, 0.6906], ["Te", "8j", 0.2345, 0.3298, 0.6923]], "relaxed_in": "r²SCAN+rVV10", "before_relaxation": {"source": "a calculated one from the Alexandria database", "space_group": "C2/m", "cell": {"a": 7.994, "b": 13.847, "c": 9.29, "beta": 106.68}, "sites": [["Cs", "2a", 0, 0, 0], ["Cs", "4g", 0, 0.3345, 0], ["Np", "2d", 0, 0.5, 0.5], ["Sb", "4h", 0, 0.1666, 0.5], ["Te", "4i", 0.2259, 0, 0.6884], ["Te", "8j", 0.2314, 0.3315, 0.6888]]}}, "notes_on_the_results": {"notes": ["The hull is built from a list of measured and predicted phases of these elements, in the same method. Most of those were relaxed by a learned potential and then loosely by DFT, which in a few left the potential's cell as it was. Where a further search of such a phase's structure and magnetic order ended lower and lowers the hull, that result counts.", "Through its 6 Te, Np shares edges with 6 Sb. Through its 6 Te, Sb shares edges with 3 Np and 3 Sb. That count leaves out Cs.", "The spins lie 7.9 Å or more apart and hardly couple, so they would be paramagnetic at all but the lowest temperatures.", "Its band edges weren't searched for again with spin–orbit coupling, so its gap with that may be too wide."]}, "run_times": {"relaxation_and_ground_state": ["The learned potential PET-OMat, first guess at the structure, which DFT may not use (12 atoms): 10 s on 4 vCPUs (AMD EPYC).", "r²SCAN+rVV10 single point, 6 runs (12 atoms, spin-polarised): from 51 s (24 k-points, light settings) to 1.7 min (3×3×3 k-mesh) on 4 vCPUs (Intel Xeon), summing to 7.2 min.", "r²SCAN+rVV10 single point, 5 runs (24 atoms, 12 k-points, spin-polarised, light settings): 42 s to 1.8 min each on 16 vCPUs (Intel Xeon), summing to 5.1 min.", "r²SCAN+rVV10 relaxation, 4 runs (spin-polarised): from 54 s (12 atoms, 96 k-points, 2 steps) to 11 min (24 atoms, 48 k-points, 2 steps) on 16 vCPUs, summing to 19 min.", "r²SCAN+rVV10 single point with band energies, 3 runs (24 atoms, spin-polarised): from 49 s (8 k-points, bands at 12 k-points) to 5.1 min (48 k-points, bands at 21 k-points) on 16 vCPUs, summing to 9.5 min.", "r²SCAN+rVV10+SOC single point with band energies (24 atoms, 8 k-points, bands at 12 k-points): 28 min on 16 vCPUs (Intel Xeon).", "Together these used 17 vCPU-hours."]}}